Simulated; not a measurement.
{"formula": "LiUO3", "space_group": "R3c", "property": "magnetic ground state among collinear orders", "method": {"name": "r²SCAN+U (U = 1 eV on uranium)", "program": "dft", "known_error": "On oxides and halides of Ce and uranium we have tested it on only two measured magnets, which are too few to give its error."}, "notes": ["The moments are spins alone, and a site's is that within a sphere whose radius is about 0.4 of its atom's shortest bond.", "The values with spin–orbit coupling rest on a further run, with no atom moved and the spins started along c. All the others leave it out.", "The moments on uranium are the spins alone, without the orbital moment, which opposes the spin and is usually as large or larger. The real moments on uranium, and their order, may be quite different, or they may vanish.", "In our tests on UO₂, CeO₂ and CeF₃, the gap in r²SCAN+U was about 1 to 3 eV too narrow (against the measured gaps in Chen and Kaltsoyannis, J. Phys. Chem. C 126, 11426, 2022; Lukens et al., Chemical Science, 2023; and Itoh et al., Journal of Luminescence, 2009).", "With spin–orbit coupling a gap in r²SCAN+U is usually too narrow, so it needn't be nearer the real one than the gap without."], "caution": "Some of these results are doubtful; see the notes after them.", "structure": {"cell": {"a": 5.431, "c": 15.048}, "sites": [["Li", "6a", 0, 0, 0], ["U", "6a", 0, 0, 0.2333], ["O", "18b", 0.0241, 0.3414, 0.3136]], "relaxed_in": "r²SCAN+U (U = 1 eV on uranium)", "starting_structure": "a calculated one from the Materials Project"}, "values": {"magnetic_order": "antiferromagnetic", "kind_of_order_is_decided_in_this_method": true, "net_moment_μB_per_formula_unit": 0.0, "site_moments_μB": {"U": [0.93, -0.93]}, "with_spin_orbit": {"sizes_of_spin_moments_μB": {"U": 0.86}}, "without_it_on_the_same_k_points": {"sizes_of_spin_moments_μB": {"U": 0.93}}, "list_of_orders": [{"order": "the ground state's order (spins opposed in all of the U–U pairs at 4.01 Å and none at 5.43 Å)", "energy_meV_per_magnetic_atom": -7.4}, {"order": "spins opposed in 2/3 of the U–U pairs at 4.01 Å and 2/3 at 5.43 Å", "energy_meV_per_magnetic_atom": -4.8}, {"order": "spins opposed in half of the U–U pairs at 4.01 Å and none at 5.43 Å", "energy_meV_per_magnetic_atom": -3.7}, {"order": "spins opposed in half of the U–U pairs at 4.01 Å and 2/3 at 5.43 Å", "energy_meV_per_magnetic_atom": -3.5}, {"order": "parallel spins", "energy_meV_per_magnetic_atom": 0}]}, "ground_state": {"method": "r²SCAN+U", "program": "dft", "energy_above_hull_meV_per_atom": 0}, "notes_on_the_results": {"notes": ["By their coarse meshes of k-points, the list's energies can be several meV off.", "Spins are opposed in all of the U–U pairs at 4.01 Å and in none at 5.43 Å. The spins form alternating (001) layers, 2.5 Å apart.", "This is the lowest state found from seven collinear starts. The list's distances and energies, per U, are from rougher runs with fewer k-points, on the structure relaxed from parallel spins. With the full k-points, and relaxed only where that promised a gain, this state lies 7.4 meV per U below parallel spins. Relaxing this order promised next to no gain, so its structure is the one to which the parallel start relaxed. The list leaves out further states, from −2.4 up.", "The electrons with a U may settle in several states, and this is the lowest that a search found in this cell."]}}